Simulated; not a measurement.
{"formula": "Cu", "space_group": "Fm-3m", "property": "surface energy and work function", "of": {"face": "(1 1 1)", "termination": "Cu, with Cu at 2.06 Å beneath it as cut"}, "method": {"name": "r²SCAN on a slab", "program": "dft", "known_error": "In our r²SCAN tests, work functions were 0.2 eV too low on average and up to 0.7 (37 faces of 16 crystals), and five elements' mean surface energies within 21% of measurement; compounds' are untested."}, "notes": ["The surface stress is rough: in our test on one face of a metal, it went from 0.8 to 1.9 N/m with the mesh and the thickness.", "The cut breaks 54.2 Cu–Cu (2.53 Å) bonds per nm², for the two new faces together.", "The slab is bare and stoichiometric. A learned potential (PET-OMat) chose its cut and starting positions, from which r²SCAN relaxed it. A reconstruction may have been missed, and no other thickness was tried."], "caution": "The crystal's structure or ground state is in some doubt; see the notes after the results.", "values": {"surface_energy_J_per_m2": 1.59, "work_function_eV": 4.87, "tensile_surface_stress_averaged_over_directions_N_per_m": 2.0, "outer_atoms_move_out_from_slab_middle_A": {"Cu": -0.01}}, "measured": ["The measured work function is 4.65 eV (quoted by Aryal et al., arXiv:2507.18933, 2025).", "The measured work function is 4.73 eV, on the (100) face, on a single crystal (quoted by Tran et al., arXiv:1902.07811, 2019).", "The measured work function is 4.48 eV, on the (110) face, by Fowler's photoelectric method, on a single crystal (Gartland et al., Physical Review Letters, 1972).", "The measured work function is 4.94 eV, on the (111) face, by Fowler's photoelectric method, on a single crystal (Gartland et al., Physical Review Letters, 1972).", "The measured work function is 4.53 eV, on the (112) face, by Fowler's photoelectric method, on a single crystal (Gartland et al., Physical Review Letters, 1972).", "A measured value depends on the face, and on how clean and flat the surface was.", "Measured on Cu (Fm-3m): mean surface energy 1.65 J/m².", "Measured on Cu (Fm-3m): mean surface energy 1.65 J/m² (solid-vapour).", "Measured: work function 4.94 eV (single crystal, (111) face, clean surface).", "Measured: work function 4.9 eV (single crystal, (111) face, photoemission).", "Measured: work function 4.9 eV (fcc, (111) face, STM local work function spectroscopy)."], "structure": {"cell": {"a": 3.577}, "sites": [["Cu", "4a", 0, 0, 0]], "relaxed_in": "r²SCAN", "starting_structure": "a measured one from the Crystallography Open Database", "slab": {"atoms": 8, "thickness_A": 16.5, "surface_cell": {"a": 2.53, "b": 2.53, "gamma": 120.0}}}, "ground_state": {"method": "r²SCAN", "program": "dft", "energy_above_hull_meV_per_atom": 0, "magnetic_order": "none"}, "notes_on_the_results": {"notes": ["The remaining notes are on the crystal's structure and ground state.", "Learned potentials relaxed some other structures of this formula and put them higher, and DFT didn't calculate them, so one may still be lower."]}, "run_times": {"this_property": ["The learned potential PET-OMat, screening and relaxations of candidate slabs, 3 runs (at most 112 atoms): from 17 s (1 face) to 31 s (7 faces) on 16 vCPUs, summing to 73 s.", "r²SCAN relaxation in a fixed cell, 2 runs (225 k-points, cell with vacuum, 4 steps): 27 s (8 atoms) and 44 s (9 atoms) on 4 vCPUs (AMD EPYC).", "r²SCAN relaxation in a fixed cell, 2 runs (cell with vacuum): 50 s (12 atoms, 165 k-points, 3 steps) and 1.9 min (24 atoms, 90 k-points, 4 steps) on 16 vCPUs.", "r²SCAN single point, 5 runs: from 11 s (8 atoms, 484 k-points, cell with vacuum) to 26 s (9 atoms, 484 k-points, cell with vacuum) on 4 vCPUs (AMD EPYC), summing to 86 s.", "r²SCAN single point, 3 runs: from 22 s (12 atoms, 352 k-points, cell with vacuum) to 39 s (2 atoms, 9,152 k-points) on 16 vCPUs, summing to 98 s.", "Together these used 99 vCPU-minutes.", "These runs were for 4 cuts of its faces together."]}}